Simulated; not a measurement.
{"material": "amorphous As₅₃Te₂₉.₆Se₁₇.₄", "family": "chalcogenide glasses", "design": {"Ge": 0, "As": 53, "Sb": 0, "Si": 0, "Ga": 0, "chalcogens": {"Te": 63, "Se": 37}}, "nominal_atomic_percent": {"As": 53, "Te": 29.61, "Se": 17.39}, "method": "A learned potential (a NEP fitted to r²SCAN-D3) cooled 16 melts of about 400 atoms from 1400 K at 0.5 K/ps in LAMMPS. The melts were cooled under 0.1 GPa, which was then released. The densities and neighbours are the potential's, at 300 K, over the 16 that stayed amorphous. The mean coordination counts an atom's neighbours, which lie within 1.18 times the sum of the covalent radii. The neighbours are counted in the same way. The rest are means over small cells, which the potential quenched faster. r²SCAN-D3 in the DFT code relaxed the atoms without spin, in a cell whose volume the potential had set, and HSE06 was run on the result. A gap lies between a cell's highest filled and lowest empty levels at Γ. The gap without tail states leaves about four orbitals per hundred atoms out of each band. The formation energy is from the elements' crystals, with no correction. The quench is many orders of magnitude faster than any real melt's, and the glass has no hydrogen or pores, so a deposited film may be denser or lighter. This composition may crystallise or unmix when it is really melted. In tests r²SCAN-D3 lowered the potential's resting cells by 20 to 75 meV/atom, so the potential's structures are approximate.", "check_against_measurements": {"summary": "This method's density was compared with 44 bulk chalcogenide glasses. It was 5% low on average and 12% low at worst, and a change between any two was off by 4.4% (root mean square). Between like glasses of one series it did no better than keeping the volume of an atom constant. The error follows the composition, for a reason that is unchecked. Ge–As–Se glasses with at most 25% Ge and at least 60% Se were 6 to 10% too light and GeS₂ 12%, while selenides with 33 to 40% Ge were within 2%, glasses with Ga within about 3%, and tellurides 0 to 5% too light. The number density is the same quantity over the known mean mass, so it has the same errors. No deposited film was compared, and nor was any gap, formation energy or coordination number.", "properties": {"density": {"bar": "met", "least_change_taken_as_resolved": "13%"}, "number density": {"bar": "met", "least_change_taken_as_resolved": "13%"}}}, "density_g_per_cm3": {"mean": 4.909, "standard_error": 0.009}, "atoms_per_nm3": {"mean": 32.405, "standard_error": 0.063}, "mean_coordination": {"mean": 2.583, "standard_error": 0.005}, "formation_energy_ev_per_atom": {"mean": 0.078, "standard_error": 0.002}, "r2scan_gap_ev": {"mean": 0.649, "standard_error": 0.081}, "r2scan_gap_without_tail_states_ev": {"mean": 1.199, "standard_error": 0.043}, "hse06_gap_ev": {"mean": 0.934, "standard_error": 0.107}, "hse06_gap_without_tail_states_ev": {"mean": 1.574, "standard_error": 0.051}, "each_glass_density_g_per_cm3": [4.931, 4.893, 4.93, 4.927, 4.93, 4.909, 4.878, 4.858, 4.939, 4.928, 4.847, 4.83, 4.938, 4.964, 4.926, 4.911], "neighbours": {"As": {"As": {"number": 1.552, "distance_angstrom": 2.518}, "Se": {"number": 0.632, "distance_angstrom": 2.431}, "Te": {"number": 0.86, "distance_angstrom": 2.673}}, "Se": {"As": {"number": 1.926, "distance_angstrom": 2.431}, "Se": {"number": 0.002, "distance_angstrom": 2.374}, "Te": {"number": 0.073, "distance_angstrom": 2.614}}, "Te": {"As": {"number": 1.54, "distance_angstrom": 2.673}, "Se": {"number": 0.043, "distance_angstrom": 2.614}, "Te": {"number": 0.517, "distance_angstrom": 2.86}}}, "small_cells": {"asked": 6, "relaxed": 6, "with_hse06": 6, "whose_relaxation_ended_early": 0, "with_crystalline_order": 0}, "run_times": ["a learned potential's quench at 0.5 K/ps in LAMMPS, 4 melts to a run, 4 runs (400 atoms): 6,664 to 7,097 s each on 4 vCPUs (AMD EPYC).", "a learned potential's quench of 6 small cells in LAMMPS (80 atoms): 244 s on 4 vCPUs (AMD EPYC).", "r²SCAN-D3 relaxation, 6 runs (79 to 80 atoms): 168 to 362 s each on 16 vCPUs (AMD EPYC).", "r²SCAN-D3 single point, 6 runs (79 to 80 atoms): 10 to 21 s each on 16 vCPUs (AMD EPYC, Intel Xeon).", "HSE06 single point, 6 runs (79 to 80 atoms): 39 to 60 s each on 16 vCPUs (AMD EPYC, Intel Xeon)."]}